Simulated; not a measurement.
{"series": "Responses to fields and strains: ZnO with n Si on cation sites and n cation vacancies, in a cell of 48 formula units, stress-free", "what_changes": "the number n", "about": "These values are gathered from the members' own records, and the series may have further members that aren't given here. A pair of members is compared in the methods that have both. The methods disagree on it if two put it in opposite orders, each by more than any stated margin, and it's otherwise too close to tell if one is within that margin. Signs are counted likewise. A percentage is null where the mean size is within the margin. Agreement between methods doesn't show that they're right.", "quantities": [{"quantity": "the wurtzite phase's static permittivity along c", "methods_and_checks": ["DFT, for one domain at 0 K, from structures that the learned potential PET-MAD proposed. Each functional has its own relaxations. Against measurements, the static permittivity of stress-free cells in r²SCAN+rVV10 had errors of +12 to +18% (2 values) in ZnO and its alloys."], "members": [{"member": "n = 0 (Zn48O48)", "r²SCAN+rVV10": 9.52, "r²SCAN": 9.65, "PBEsol": 10.86, "LDA": 10.11, "HSE06": 9.04}, {"member": "n = 1 (Zn46SiO48)", "r²SCAN+rVV10": 9.83, "r²SCAN": 9.97, "PBEsol": 11.12, "LDA": 10.38, "HSE06": 9.43}, {"member": "n = 2 (Zn44Si2O48)", "r²SCAN+rVV10": 9.86, "r²SCAN": 10.02, "PBEsol": 11.08, "LDA": 10.35, "HSE06": 9.61}], "agreement": {"margin": 0.05, "all methods": {"on_each_member's_sign": {"agree": 3, "disagree": 0}, "on_each_pair's_order": {"agree": 2, "disagree": 0, "too_close_to_tell": 1}}, "r²SCAN against r²SCAN+rVV10": {"on_each_member's_sign": {"agree": 3, "disagree": 0}, "on_each_pair's_order": {"agree": 2, "disagree": 0, "too_close_to_tell": 1}, "mean_difference": 0.143, "mean_absolute_difference_as_percent_of_the_mean_size": 1.5, "mean_absolute_difference_in_changes_between_members_as_percent_of_their_mean_size": 8.8}, "PBEsol against r²SCAN+rVV10": {"on_each_member's_sign": {"agree": 3, "disagree": 0}, "on_each_pair's_order": {"agree": 2, "disagree": 0, "too_close_to_tell": 1}, "mean_difference": 1.28, "mean_absolute_difference_as_percent_of_the_mean_size": 13.2, "mean_absolute_difference_in_changes_between_members_as_percent_of_their_mean_size": 35.3}, "LDA against r²SCAN+rVV10": {"on_each_member's_sign": {"agree": 3, "disagree": 0}, "on_each_pair's_order": {"agree": 2, "disagree": 0, "too_close_to_tell": 1}, "mean_difference": 0.543, "mean_absolute_difference_as_percent_of_the_mean_size": 5.6, "mean_absolute_difference_in_changes_between_members_as_percent_of_their_mean_size": 29.4}, "HSE06 against r²SCAN+rVV10": {"on_each_member's_sign": {"agree": 3, "disagree": 0}, "on_each_pair's_order": {"agree": 2, "disagree": 0, "too_close_to_tell": 1}, "mean_difference": -0.377, "mean_absolute_difference_as_percent_of_the_mean_size": 3.9, "mean_absolute_difference_in_changes_between_members_as_percent_of_their_mean_size": 67.6}}}, {"quantity": "the wurtzite phase's e33, in C/m²", "methods_and_checks": ["DFT, for one domain at 0 K, from structures that the learned potential PET-MAD proposed. Each functional has its own relaxations. Against measurements, the constants e of stress-free cells in r²SCAN+rVV10 had errors of +9 to +43% (3 values) in ZnO and its alloys."], "members": [{"member": "n = 0 (Zn48O48)", "r²SCAN+rVV10": 1.33, "r²SCAN": 1.26, "PBEsol": 1.25, "LDA": 1.32, "HSE06": 1.16}, {"member": "n = 1 (Zn46SiO48)", "r²SCAN+rVV10": 1.3, "r²SCAN": 1.23, "PBEsol": 1.21, "LDA": 1.28, "HSE06": 1.14}, {"member": "n = 2 (Zn44Si2O48)", "r²SCAN+rVV10": 1.26, "r²SCAN": 1.18, "PBEsol": 1.16, "LDA": 1.23, "HSE06": 1.06}], "agreement": {"margin": 0.015, "all methods": {"on_each_member's_sign": {"agree": 3, "disagree": 0}, "on_each_pair's_order": {"agree": 3, "disagree": 0}}, "r²SCAN against r²SCAN+rVV10": {"on_each_member's_sign": {"agree": 3, "disagree": 0}, "on_each_pair's_order": {"agree": 3, "disagree": 0}, "mean_difference": -0.0733, "mean_absolute_difference_as_percent_of_the_mean_size": 5.7, "mean_absolute_difference_in_changes_between_members_as_percent_of_their_mean_size": 14.3}, "PBEsol against r²SCAN+rVV10": {"on_each_member's_sign": {"agree": 3, "disagree": 0}, "on_each_pair's_order": {"agree": 3, "disagree": 0}, "mean_difference": -0.09, "mean_absolute_difference_as_percent_of_the_mean_size": 6.9, "mean_absolute_difference_in_changes_between_members_as_percent_of_their_mean_size": 28.6}, "LDA against r²SCAN+rVV10": {"on_each_member's_sign": {"agree": 3, "disagree": 0}, "on_each_pair's_order": {"agree": 3, "disagree": 0}, "mean_difference": -0.02, "mean_absolute_difference_as_percent_of_the_mean_size": 1.5, "mean_absolute_difference_in_changes_between_members_as_percent_of_their_mean_size": 28.6}, "HSE06 against r²SCAN+rVV10": {"on_each_member's_sign": {"agree": 3, "disagree": 0}, "on_each_pair's_order": {"agree": 3, "disagree": 0}, "mean_difference": -0.177, "mean_absolute_difference_as_percent_of_the_mean_size": 13.6, "mean_absolute_difference_in_changes_between_members_as_percent_of_their_mean_size": 57.1}}}, {"quantity": "the wurtzite phase's d33 with its plane clamped, in pm/V", "methods_and_checks": ["DFT, for one domain at 0 K, from structures that the learned potential PET-MAD proposed. Each functional has its own relaxations. Against measurements, the constants d of stress-free cells in r²SCAN+rVV10 had errors of +71 to +122% (2 values) in ZnO and its alloys."], "members": [{"member": "n = 0 (Zn48O48)", "r²SCAN+rVV10": 5.95, "r²SCAN": 5.71, "PBEsol": 5.75, "LDA": 5.51, "HSE06": 5.3}, {"member": "n = 1 (Zn46SiO48)", "r²SCAN+rVV10": 6.24, "r²SCAN": 5.95, "PBEsol": 5.97, "LDA": 5.73, "HSE06": 5.54}, {"member": "n = 2 (Zn44Si2O48)", "r²SCAN+rVV10": 6.37, "r²SCAN": 5.99, "PBEsol": 6.04, "LDA": 5.87, "HSE06": 5.44}], "agreement": {"margin": 0.05, "all methods": {"on_each_member's_sign": {"agree": 3, "disagree": 0}, "on_each_pair's_order": {"agree": 2, "disagree": 1}}, "r²SCAN against r²SCAN+rVV10": {"on_each_member's_sign": {"agree": 3, "disagree": 0}, "on_each_pair's_order": {"agree": 2, "disagree": 0, "too_close_to_tell": 1}, "mean_difference": -0.303, "mean_absolute_difference_as_percent_of_the_mean_size": 4.9, "mean_absolute_difference_in_changes_between_members_as_percent_of_their_mean_size": 33.3}, "PBEsol against r²SCAN+rVV10": {"on_each_member's_sign": {"agree": 3, "disagree": 0}, "on_each_pair's_order": {"agree": 3, "disagree": 0}, "mean_difference": -0.267, "mean_absolute_difference_as_percent_of_the_mean_size": 4.3, "mean_absolute_difference_in_changes_between_members_as_percent_of_their_mean_size": 31.0}, "LDA against r²SCAN+rVV10": {"on_each_member's_sign": {"agree": 3, "disagree": 0}, "on_each_pair's_order": {"agree": 3, "disagree": 0}, "mean_difference": -0.483, "mean_absolute_difference_as_percent_of_the_mean_size": 7.8, "mean_absolute_difference_in_changes_between_members_as_percent_of_their_mean_size": 16.7}, "HSE06 against r²SCAN+rVV10": {"on_each_member's_sign": {"agree": 3, "disagree": 0}, "on_each_pair's_order": {"agree": 2, "disagree": 1}, "mean_difference": -0.76, "mean_absolute_difference_as_percent_of_the_mean_size": 12.3, "mean_absolute_difference_in_changes_between_members_as_percent_of_their_mean_size": 66.7}}}, {"quantity": "the wurtzite phase's thickness coupling kt², in %", "methods_and_checks": ["DFT, for one domain at 0 K, from structures that the learned potential PET-MAD proposed. Each functional has its own relaxations. This quantity wasn't checked against measurements in ZnO."], "members": [{"member": "n = 0 (Zn48O48)", "r²SCAN+rVV10": 8.6, "r²SCAN": 7.8, "PBEsol": 6.9, "LDA": 7.5, "HSE06": 7.1}, {"member": "n = 1 (Zn46SiO48)", "r²SCAN+rVV10": 8.5, "r²SCAN": 7.7, "PBEsol": 6.8, "LDA": 7.4, "HSE06": 7.0}, {"member": "n = 2 (Zn44Si2O48)", "r²SCAN+rVV10": 8.4, "r²SCAN": 7.4, "PBEsol": 6.7, "LDA": 7.3, "HSE06": 6.4}], "agreement": {"margin": 0.15, "all methods": {"on_each_member's_sign": {"agree": 3, "disagree": 0}, "on_each_pair's_order": {"agree": 1, "disagree": 0, "too_close_to_tell": 2}}, "r²SCAN against r²SCAN+rVV10": {"on_each_member's_sign": {"agree": 3, "disagree": 0}, "on_each_pair's_order": {"agree": 1, "disagree": 0, "too_close_to_tell": 2}, "mean_difference": -0.867, "mean_absolute_difference_as_percent_of_the_mean_size": 10.2, "mean_absolute_difference_in_changes_between_members_as_percent_of_their_mean_size": null}, "PBEsol against r²SCAN+rVV10": {"on_each_member's_sign": {"agree": 3, "disagree": 0}, "on_each_pair's_order": {"agree": 1, "disagree": 0, "too_close_to_tell": 2}, "mean_difference": -1.7, "mean_absolute_difference_as_percent_of_the_mean_size": 20.0, "mean_absolute_difference_in_changes_between_members_as_percent_of_their_mean_size": null}, "LDA against r²SCAN+rVV10": {"on_each_member's_sign": {"agree": 3, "disagree": 0}, "on_each_pair's_order": {"agree": 1, "disagree": 0, "too_close_to_tell": 2}, "mean_difference": -1.1, "mean_absolute_difference_as_percent_of_the_mean_size": 12.9, "mean_absolute_difference_in_changes_between_members_as_percent_of_their_mean_size": null}, "HSE06 against r²SCAN+rVV10": {"on_each_member's_sign": {"agree": 3, "disagree": 0}, "on_each_pair's_order": {"agree": 1, "disagree": 0, "too_close_to_tell": 2}, "mean_difference": -1.67, "mean_absolute_difference_as_percent_of_the_mean_size": 19.6, "mean_absolute_difference_in_changes_between_members_as_percent_of_their_mean_size": null}}}, {"quantity": "the wurtzite phase's C33, in GPa", "methods_and_checks": ["DFT, for one domain at 0 K, from structures that the learned potential PET-MAD proposed. Each functional has its own relaxations. Against measurements, the stiffness of stress-free cells in r²SCAN+rVV10 had errors of −19 to +14% (5 values) in ZnO and its alloys."], "members": [{"member": "n = 0 (Zn48O48)", "r²SCAN+rVV10": 223.0, "r²SCAN": 221.0, "PBEsol": 217.0, "LDA": 239.0, "HSE06": 219.0}, {"member": "n = 1 (Zn46SiO48)", "r²SCAN+rVV10": 209.0, "r²SCAN": 207.0, "PBEsol": 203.0, "LDA": 223.0, "HSE06": 206.0}, {"member": "n = 2 (Zn44Si2O48)", "r²SCAN+rVV10": 197.0, "r²SCAN": 197.0, "PBEsol": 192.0, "LDA": 210.0, "HSE06": 195.0}], "agreement": {"margin": 1.5, "all methods": {"on_each_member's_sign": {"agree": 3, "disagree": 0}, "on_each_pair's_order": {"agree": 3, "disagree": 0}}, "r²SCAN against r²SCAN+rVV10": {"on_each_member's_sign": {"agree": 3, "disagree": 0}, "on_each_pair's_order": {"agree": 3, "disagree": 0}, "mean_difference": -1.33, "mean_absolute_difference_as_percent_of_the_mean_size": 0.6, "mean_absolute_difference_in_changes_between_members_as_percent_of_their_mean_size": 7.7}, "PBEsol against r²SCAN+rVV10": {"on_each_member's_sign": {"agree": 3, "disagree": 0}, "on_each_pair's_order": {"agree": 3, "disagree": 0}, "mean_difference": -5.67, "mean_absolute_difference_as_percent_of_the_mean_size": 2.7, "mean_absolute_difference_in_changes_between_members_as_percent_of_their_mean_size": 3.8}, "LDA against r²SCAN+rVV10": {"on_each_member's_sign": {"agree": 3, "disagree": 0}, "on_each_pair's_order": {"agree": 3, "disagree": 0}, "mean_difference": 14.3, "mean_absolute_difference_as_percent_of_the_mean_size": 6.8, "mean_absolute_difference_in_changes_between_members_as_percent_of_their_mean_size": 11.5}, "HSE06 against r²SCAN+rVV10": {"on_each_member's_sign": {"agree": 3, "disagree": 0}, "on_each_pair's_order": {"agree": 3, "disagree": 0}, "mean_difference": -3.0, "mean_absolute_difference_as_percent_of_the_mean_size": 1.4, "mean_absolute_difference_in_changes_between_members_as_percent_of_their_mean_size": 7.7}}}]}